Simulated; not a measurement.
{"formula": "Mn2CrSe4", "space_group": "P-1", "property": "electric field gradients and quadrupole couplings", "method": {"name": "r²SCAN", "program": "dft", "known_error": "In our tests on 74 crystals, none a known magnet or with a U, 83 quadrupole couplings lay typically 10% from the measured ones, but small ones can be far off, and in four salts with nearly degenerate d orbitals Fe's Mössbauer splittings were mostly 1.6 to 3 times too large."}, "notes": ["The gradients are for atoms at rest. Vzz is the tensor's principal value of largest size. A coupling is the size of eQVzz/h, for the isotope's tabulated quadrupole moment Q (Stone, IAEA, INDC(NDS)-0833, 2021). A site's number counts its element's sites in the structure's order.", "The gradients are those of the magnetic state, whose order, uneven filling of the orbitals or slight distortion can give a site a gradient or an asymmetry that the structure's symmetry forbids. Where it makes a site's atoms differ, the largest is given. An NQR line leaves out the hyperfine field of that order, which would split it.", "The remaining notes are on the crystal's structure and ground state.", "Without a U, r²SCAN can turn an insulating sulfide or selenide with moments into a metal, as r²SCAN did GaV₄S₈ in our tests, though most such metals had no gap in HSE06 either.", "r²SCAN can give a metal moments that are too large, or that the real one lacks, and can choose the wrong order."], "caution": "Some of these results are doubtful; see the notes after them.", "values": {"sites": {"Mn": {"Vzz_1e21_V_per_m2": 1.8, "asymmetry": 0.48, "Vzz_axis": "towards a neighbouring Se", "isotope": "55Mn", "quadrupole_coupling_size_MHz": 14.4, "highest_NQR_line_MHz": 4.14}, "Cr": {"Vzz_1e21_V_per_m2": -0.96, "asymmetry": 0.86, "isotope": "53Cr", "quadrupole_coupling_size_MHz": 3.5, "highest_NQR_line_MHz": 1.95}, "Se1": {"Vzz_1e21_V_per_m2": -7.11, "asymmetry": 0.53}, "Se2": {"Vzz_1e21_V_per_m2": -6.79, "asymmetry": 0.64}}}, "structure": {"cell": {"a": 3.763, "b": 6.455, "c": 6.724, "alpha": 63.99, "beta": 74.96, "gamma": 86.47}, "sites": [["Mn", "2i", 0.2938, 0.302, 0.46], ["Cr", "1a", 0, 0, 0], ["Se", "2i", 0.1045, 0.4341, 0.776], ["Se", "2i", 0.3794, 0.0244, 0.263]], "relaxed_in": "r²SCAN", "starting_structure": "a calculated one from the Alexandria database"}, "ground_state": {"method": "r²SCAN", "program": "dft", "energy_above_hull_meV_per_atom": 58, "magnetic_order": "antiferromagnetic", "kind_of_order_is_decided_in_this_method": false}, "notes_on_the_results": {"notes": ["By Löwdin's projections, Mn's d orbitals hold 5.39 electrons, and dxy + dx²−y² − (dxz + dyz)/2 − dz² is −0.03, with z along the axis of Vzz. These counts move charge from anions to cations, so they compare only between sites with like neighbours, and to about 0.03 electron. A positive imbalance makes Vzz more positive, but uneven p orbitals, which aren't counted, often outweigh it.", "At Cr, Se1 and Se2, a coarser mesh of k-points may change the gradient by up to a quarter, or by 0.04 × 10²¹ V/m² where it is small.", "Where the asymmetry is near 1, Vzz's sign and axis say little.", "The remaining notes are on the crystal's structure and ground state.", "The crystal's relaxation began in space group C2/m with 7 atoms in the primitive cell, and didn't keep that symmetry.", "Another structure of this formula, one built by analogy with a form of Mn₂CrO₄, in space group Imma, lies 38 meV per atom below the crystal.", "The magnetic order is undecided, since the lowest states are too close to rank with confidence.", "Against the structure on which the magnetic orders were first compared, the lowest one's relaxation strains the crystal by up to 4.4% and shifts atoms by up to 0.11 Å."]}, "run_times": {"this_property": ["r²SCAN single point with electric field gradients, 2 runs (14 atoms, spin-polarised): 99 s (336 k-points) and 2.7 min (720 k-points) on 16 vCPUs (AMD EPYC).", "r²SCAN single point (14 atoms, 336 k-points, spin-polarised): 1.9 min on 16 vCPUs (AMD EPYC).", "Together these used 1.7 vCPU-hours."]}}